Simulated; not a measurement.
{"formula": "Rb2AgCdCl5", "space_group": "Cmc2_1", "property": "effective masses", "method": {"name": "r²SCAN+rVV10 without spin–orbit coupling or phonons, as the bare bands' conductivity masses, averaged over each edge's carriers at 300 K", "program": "The DFT code and BoltzTraP2 26.3.1", "known_error": "We have no test on bands as narrow as its holes', whose masses depend strongly on the functional, and whose real carriers often hop as small polarons, while in our tests the electrons' masses of 12 semiconductors were 8% off HSE06's."}, "notes": ["A carrier's mass is the harmonic mean over directions.", "The distance to the next band is the least at one k-point, among the states within 0.1 eV of the edge.", "Values are capped at 50 mₑ. A heavier mass is only rough, and the interpolation's noise can make it far too light.", "Coordinates of k are in the reciprocal axes of the conventional cell.", "The remaining notes are on the crystal's structure and ground state.", "r²SCAN+rVV10 puts Cu's and Ag's filled d levels too high, so such a compound's gap is typically 1 to 2 eV too narrow, and can close."], "caution": "The crystal's structure or ground state is in some doubt; see the notes after the results.", "values": {"electron_mass_mₑ": 0.45, "electron_masses_by_direction_mₑ": {"along a": 0.4, "along b": 0.46, "along c": 0.51}, "electron_density_of_states_mass_mₑ": 0.44, "effective_density_of_conduction_states_at_300_K_per_cm3": 7.4e+18, "conduction_bottom_at": "Γ", "distance_to_the_next_conduction_band_eV": 0.55, "hole_mass_mₑ": 4.0, "hole_masses_by_direction_mₑ": {"along a": 2.6, "along c": 2.8, "along b": "over 50"}, "hole_density_of_states_mass_mₑ": 5.1, "effective_density_of_valence_states_at_300_K_per_cm3": 2.9e+20, "valence_top_at": "zone-boundary point k = (0, 1, 0)", "distance_to_the_next_valence_band_eV": 0.0}, "structure": {"cell": {"a": 4.105, "b": 18.125, "c": 13.231}, "sites": [["Rb", "4a", 0, 0.1087, 0], ["Rb", "4a", 0, 0.1373, 0.3821], ["Ag", "4a", 0, 0.4701, 0.2352], ["Cd", "4a", 0, 0.2084, 0.6738], ["Cl", "4a", 0, 0.0658, 0.6322], ["Cl", "4a", 0, 0.2833, 0.042], ["Cl", "4a", 0, 0.3106, 0.3061], ["Cl", "4a", 0, 0.35, 0.6887], ["Cl", "4a", 0, 0.4924, 0.9132]], "relaxed_in": "r²SCAN+rVV10", "starting_structure": "a calculated one from the Alexandria database"}, "ground_state": {"method": "r²SCAN+rVV10", "program": "dft", "energy_above_hull_meV_per_atom": 25, "magnetic_order": "none"}, "notes_on_the_results": {"notes": ["The valence band comes within 0.02 eV of its top at Γ too.", "Holes, whose edge lies at the zone-boundary point k = (0, 1, 0): 2.60 mₑ along a, 2.82 along c and 99 along b, with a harmonic mean of 4.00. Their band comes within 0.02 eV of that edge at Γ, where the gap counts as direct. Their density-of-states mass, with all bands and valleys, is 5.13 mₑ. At the edge's own wavevector, the next band lies 0.17 eV lower. Among the states within 0.1 eV of the edge, that vertical distance falls to zero.", "The remaining notes are on the crystal's structure and ground state.", "The crystal's relaxation moved far from the starting structure."]}, "run_times": {"this_property": ["r²SCAN+rVV10 single point with band energies, 5 runs (18 atoms, 20 k-points): from 23 s (bands at 28 k-points) to 2.7 min (bands at 320 k-points) on 16 vCPUs (Intel Xeon), summing to 7.0 min.", "r²SCAN+rVV10 single point with band energies, 2 runs (18 atoms, 20 k-points): 23 s (bands at 1 k-point) and 31 s (bands at 9 k-points) on 4 vCPUs (Intel Xeon).", "BoltzTraP2, band interpolation and Boltzmann transport (18 atoms, 6 bands, 254 irreducible k-points): 7 s on 4 vCPUs (AMD EPYC).", "Together these used 1.9 vCPU-hours."]}}